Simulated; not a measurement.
{"material": "amorphous Zr₅₅Y₄₅ oxide", "family": "amorphous high-κ oxides", "design": {"base": "Y", "second": "Zr", "second_percent": 55, "third": null, "third_percent": 0, "fourth": null, "fourth_percent": 0, "nitrogen": 0}, "nominal_atomic_percent": {"O": 63.96, "Y": 16.22, "Zr": 19.82}, "method": "One cell of this glass, which learned potentials quenched from the melt and DFT then relaxed. One cell's values scatter about the glass's. Springs kept the hot anions from pairing. So fast a quench leaves more disorder than a real glass has, and the composition may really crystallise or unmix. VASP then calculated the cells in r²SCAN+rVV10 at one k-point, without spin. A cell counts as relaxed if no force is over 0.15 eV/Å. A learned potential proposes how the ions follow a strain or a field, and directions in which it slides are pinned. That can leave one cell's modulus a fifth too high. The moduli are Voigt's averages, an upper bound. Neighbours are counted within 1.32 times the cation's usual distance to its three nearest anions, and their means are over the cations. The mean bond length averages each kind of bond's median. The formation energy is from the elements' crystals and molecules, whose runs had their own cutoff and k-meshes, with no correction. The electrons' responses are plain r²SCAN's. The spectrum is of independent electrons on a finer mesh, with the empty bands raised by HSE06's shift. Tauc's line is fitted where α is 30,000 to 200,000 per cm, and no gap is given where it ends well below the cells' lowest transitions. The index is at 633 nm, from ε∞ in a finite field, with that spectrum's dispersion.", "check_against_measurements": {"summary": "Against measurements on dense films and bulk glasses of oxides and oxynitrides, this method's mean error, and its root-mean-square error in a change, were: density 1% low and 5% (45 cases); Young's modulus 18% low and 21% (29 cases); index 1% high and 3% (34 cases); dielectric constant κ 3% low and 37% (76 cases); Tauc gap 13% low and 23% (31 cases, and 1 with no value). Over amorphous materials of all sorts, they were 1% high and 2% for 50 bond lengths, and 1% high and 13% for 53 coordination numbers. No formation energy or thermal conductivity was compared.", "properties": {"density": {"bar": "met", "least_change_taken_as_resolved": "12%"}, "Young's modulus": {"bar": "missed, with an error in a change of 21% (23% among films), against a bar of 11% and 64% for predicting no change", "least_change_taken_as_resolved": "26%"}, "refractive index": {"bar": "missed, with an error in a change of 4.1% among films, against a bar of 3.5% and 19% for predicting no change", "least_change_taken_as_resolved": "7%"}, "dielectric constant κ": {"bar": "missed, with an error in a change of 37% (45% among films), against a bar of 15% and 90% for predicting no change", "least_change_taken_as_resolved": "57%"}, "Tauc gap": {"bar": "missed, with an error in a change of 23%, against a bar of 9% and 39% for predicting no change", "least_change_taken_as_resolved": "26%"}, "mean bond length": {"bar": "missed, with an error in a change of 2.7% among films, against a bar of 2% and 22% for predicting no change", "least_change_taken_as_resolved": "4%"}, "mean coordination number": {"bar": "missed, with an error in a change of 13% (15% among films), against a bar of 10% and 69% for predicting no change", "least_change_taken_as_resolved": "17%"}}}, "known_limit": "In the comparison with measurements, five of nine films with much La or Zr had a calculated κ of 1.6 to 1.8 times the measured one, though two of LaLuO₃ had a third too little. So a rise in κ that comes from adding either may not be real.", "atoms_in_the_cell": {"O": 64, "Y": 16, "Zr": 20}, "density_g_per_cm3": 5.271, "youngs_modulus_gpa": 143.728, "mean_coordination": 6.417, "mean_bond_length_angstrom": 2.204, "formation_energy_ev_per_atom": -3.766, "bulk_modulus_gpa": 122.509, "shear_modulus_gpa": 55.091, "failures": [], "structure_from_the_learned_potential": {"cubic_cell_side_angstrom": 11.053, "positions_angstrom": {"O": [[9.173, 8.649, 10.451], [7.737, 3.201, 8.455], [3.91, 8.225, 2.632], [0.637, 7.703, 10.775], [7.071, 0.55, 5.707], [6.138, 0.19, 3.26], [6.584, 9.323, 11.033], [7.571, 6.066, 7.837], [10.088, 5.603, 9.755], [0.821, 0.071, 6.773], [2.589, 1.703, 0.479], [8.731, 6.164, 5.043], [6.465, 7.757, 2.417], [9.623, 0.792, 5.228], [4.825, 3.286, 5.63], [10.635, 3.566, 4.282], [5.901, 9.031, 5.52], [6.126, 6.297, 5.475], [8.71, 9.281, 4.835], [0.371, 9.332, 4.654], [6.441, 3.759, 0.119], [4.326, 9.885, 8.362], [5.359, 4.044, 8.66], [10.013, 5.616, 2.88], [4.377, 1.726, 9.111], [2.178, 4.59, 5.034], [1.721, 8.331, 7.336], [3.792, 5.331, 0.431], [9.92, 7.85, 1.844], [7.951, 3.335, 5.657], [8.557, 10.018, 2.034], [7.148, 4.219, 2.797], [4.647, 5.557, 3.262], [9.449, 0.082, 7.889], [2.343, 4.394, 9.366], [1.502, 8.963, 1.999], [10.195, 2.485, 7.365], [1.321, 5.874, 1.527], [3.526, 7.402, 9.565], [8.527, 1.719, 2.703], [6.797, 9.037, 8.243], [3.634, 5.461, 7.293], [3.409, 7.548, 5.125], [3.088, 10.135, 5.194], [3.92, 9.509, 11.041], [9.684, 8.418, 7.194], [10.34, 0.122, 10.411], [10.747, 3.985, 1.04], [3.412, 10.881, 2.796], [1.955, 11.017, 9.087], [6.891, 0.75, 8.328], [0.331, 0.716, 2.027], [7.912, 1.479, 10.866], [0.23, 2.545, 10.0], [8.206, 6.17, 0.692], [2.18, 3.493, 2.577], [1.568, 2.529, 7.446], [2.496, 1.722, 4.497], [0.534, 5.932, 7.324], [4.311, 0.722, 6.561], [5.338, 0.867, 0.34], [1.074, 6.815, 4.282], [5.933, 6.577, 10.196], [4.596, 2.305, 3.017]], "Y": [[1.894, 3.88, 0.36], [3.617, 2.957, 7.456], [9.909, 1.926, 0.79], [8.244, 10.512, 9.707], [2.629, 7.535, 0.699], [5.224, 9.874, 1.744], [6.557, 2.173, 1.853], [10.051, 7.592, 4.006], [0.252, 4.109, 8.438], [5.96, 5.56, 1.428], [7.665, 7.683, 6.453], [7.788, 5.224, 9.718], [10.932, 7.523, 8.711], [10.848, 9.628, 0.901], [6.443, 4.576, 6.713], [0.509, 2.051, 5.571]], "Zr": [[5.906, 10.484, 7.005], [2.143, 1.348, 2.425], [8.022, 8.23, 1.063], [10.206, 10.033, 6.119], [2.23, 8.807, 3.855], [3.595, 0.411, 10.346], [5.28, 8.501, 9.646], [8.159, 0.046, 3.805], [8.697, 4.414, 4.057], [6.296, 2.293, 9.718], [4.083, 5.489, 9.455], [5.202, 7.453, 4.213], [0.836, 4.922, 3.368], [2.194, 6.364, 6.276], [2.581, 10.091, 7.205], [4.347, 0.735, 4.495], [10.404, 6.066, 0.76], [3.856, 3.911, 3.998], [0.187, 0.981, 8.732], [8.323, 1.77, 6.968]]}}, "structure_relaxed_by_dft": {"cubic_cell_side_angstrom": 11.04, "positions_angstrom": {"O": [[9.168, 8.635, 10.424], [7.734, 3.203, 8.444], [3.904, 8.199, 2.617], [0.63, 7.675, 10.766], [7.042, 0.561, 5.699], [6.142, 0.199, 3.255], [6.585, 9.32, 11.022], [7.533, 6.064, 7.836], [10.073, 5.586, 9.745], [0.819, 0.068, 6.761], [2.588, 1.678, 0.468], [8.733, 6.146, 5.056], [6.464, 7.754, 2.41], [9.604, 0.792, 5.234], [4.823, 3.241, 5.609], [10.617, 3.562, 4.284], [5.877, 9.03, 5.509], [6.126, 6.287, 5.46], [8.691, 9.269, 4.833], [0.366, 9.333, 4.63], [6.419, 3.763, 0.118], [4.322, 9.903, 8.389], [5.356, 4.034, 8.649], [9.988, 5.61, 2.872], [4.362, 1.73, 9.093], [2.169, 4.571, 5.034], [1.723, 8.325, 7.31], [3.775, 5.321, 0.414], [9.912, 7.844, 1.846], [7.934, 3.334, 5.654], [8.569, 10.024, 2.02], [7.123, 4.215, 2.795], [4.626, 5.547, 3.256], [9.434, 0.079, 7.885], [2.341, 4.382, 9.327], [1.511, 8.971, 1.979], [10.186, 2.484, 7.351], [1.329, 5.87, 1.536], [3.52, 7.403, 9.524], [8.525, 1.744, 2.72], [6.787, 9.019, 8.231], [3.649, 5.454, 7.265], [3.409, 7.556, 5.12], [3.08, 10.137, 5.187], [3.926, 9.477, 11.038], [9.673, 8.397, 7.18], [10.325, 0.129, 10.41], [10.756, 3.983, 1.064], [3.424, 10.854, 2.806], [1.935, 10.987, 9.091], [6.884, 0.75, 8.326], [0.346, 0.719, 2.037], [7.902, 1.494, 10.871], [0.228, 2.555, 9.997], [8.198, 6.161, 0.694], [2.174, 3.479, 2.571], [1.558, 2.488, 7.458], [2.511, 1.733, 4.499], [0.538, 5.925, 7.31], [4.29, 0.706, 6.575], [5.337, 0.861, 0.326], [1.076, 6.807, 4.277], [5.917, 6.569, 10.202], [4.571, 2.293, 2.979]], "Y": [[1.904, 3.859, 0.349], [3.596, 2.965, 7.45], [9.909, 1.924, 0.801], [8.236, 10.516, 9.719], [2.629, 7.524, 0.695], [5.223, 9.863, 1.749], [6.555, 2.177, 1.84], [10.034, 7.579, 4.011], [0.235, 4.107, 8.422], [5.938, 5.554, 1.424], [7.653, 7.672, 6.444], [7.777, 5.211, 9.709], [10.917, 7.51, 8.707], [10.833, 9.624, 0.906], [6.418, 4.569, 6.701], [0.513, 2.047, 5.554]], "Zr": [[5.902, 10.474, 7.005], [2.167, 1.337, 2.422], [8.019, 8.214, 1.057], [10.195, 10.018, 6.117], [2.225, 8.812, 3.846], [3.603, 0.389, 10.312], [5.285, 8.488, 9.636], [8.155, 0.053, 3.801], [8.685, 4.395, 4.049], [6.277, 2.29, 9.701], [4.077, 5.489, 9.427], [5.193, 7.442, 4.199], [0.831, 4.91, 3.354], [2.192, 6.369, 6.257], [2.585, 10.096, 7.2], [4.363, 0.743, 4.507], [10.398, 6.059, 0.763], [3.842, 3.891, 3.991], [0.189, 0.99, 8.715], [8.31, 1.773, 6.961]]}}, "run_times": ["melt and quench on the learned potential PET-MAD-S 1.6 (with VASP's single points, to correct its pressure), 6 runs (97 to 100 atoms): 5,985 to 15,755 s each on 4 vCPUs (AMD EPYC).", "r²SCAN+rVV10 relaxation in VASP, 5 runs (97 to 100 atoms): 374 to 1,231 s each on 16 vCPUs (AMD EPYC, Intel Xeon).", "r²SCAN response to a field in VASP, 3 runs (100 atoms): 1,253 to 2,678 s each on 16 vCPUs (AMD EPYC, Intel Xeon).", "r²SCAN+rVV10 force constants in VASP, 3 runs (100 atoms): 407 to 789 s each on 16 vCPUs (AMD EPYC, Intel Xeon).", "r²SCAN+rVV10 elastic constants in VASP, 5 runs (97 to 100 atoms): 735 to 1,138 s each on 16 vCPUs (AMD EPYC, Intel Xeon).", "HSE06 levels in VASP, 3 runs (100 atoms): 254 to 319 s each on 16 vCPUs (AMD EPYC, Intel Xeon).", "r²SCAN optical spectrum in VASP, 3 runs (100 atoms): 941 to 1,376 s each on 16 vCPUs (AMD EPYC)."]}